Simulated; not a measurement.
{"formula": "LaSiP3", "space_group": "P2_1/c", "property": "Seebeck coefficient against doping and temperature", "of": {"carriers": "electrons"}, "method": {"name": "Boltzmann equation at a constant relaxation time, on HSE06's bands with spin–orbit coupling, as our own script fitted them to its levels and r²SCAN's", "program": "The DFT code and BoltzTraP2 26.3.1", "known_error": "In our tests on 16 doped crystals with gaps under 1 eV in r²SCAN, it missed 66 measured coefficients by 20 μV/K in the median, and nine in ten by under 70. Our checks add no k-points between the lines that a note describes, so a value can occasionally be off by several times what they show, above all where many bands cross near an edge, as in a supercell."}, "notes": ["Each mass is that of one parabolic band with as many electrons and the same conductivity or Seebeck coefficient.", "The values without an axis are for grains of all orientations side by side. In so low a symmetry the axes are the conductivity's principal ones, which are found anew at each doping and temperature.", "While one sign of carrier conducts, the coefficient depends on how the relaxation time changes with energy, and not on its length. The second set of values has scattering in proportion to the density of states, which in doped crystals missed measurements by more, nearly always falling short, and sometimes had the wrong sign.", "Doping only moves the Fermi level in the static crystal's bands, which is crude at 10²¹ per cm³. Phonon drag and polarons are left out, and whether the crystal can be so doped or so heated isn't calculated."], "structure": {"cell": {"a": 4.359, "b": 12.88, "c": 7.904, "beta": 93.62}, "sites": [["La", "4e", 0.1724, 0.1876, 0.0402], ["Si", "4e", 0.4724, 0.5542, 0.82], ["P", "4e", 0.1601, 0.058, 0.4555], ["P", "4e", 0.3213, 0.7099, 0.7429], ["P", "4e", 0.3321, 0.526, 0.3986]], "relaxed_in": "r²SCAN", "starting_structure": "a calculated one from the Open Quantum Materials Database"}, "values": {"net_doping_per_cm3": [1e+18, 1e+19, 1e+20, 1e+21], "seebeck_coefficient_microvolt_per_K": {"300 K": [-409, -218, -80, -58], "600 K": [-528, -334, -177, -98], "900 K": [-623, -432, -256, -129]}, "seebeck_coefficient_with_scattering_by_density_of_states_microvolt_per_K": {"300 K": [-360, -171, -28, -13], "600 K": [-444, -248, -74, -12], "900 K": [-507, -311, -127, -25]}, "seebeck_coefficient_by_axis_microvolt_per_K": {"best conducting": {"300 K": [-410, -219, -84, -56], "600 K": [-529, -335, -176, -94], "900 K": [-622, -428, -250, -123]}, "second": {"300 K": [-409, -217, -70, -70], "600 K": [-511, -316, -203, -114], "900 K": [-644, -466, -291, -144]}, "third": {"300 K": [-408, -216, -77, -44], "600 K": [-540, -348, -152, -86], "900 K": [-600, -405, -230, -126]}}, "conductivity_over_relaxation_time_1e18_per_ohm_m_s": {"300 K": [0.06, 0.59, 5.2, 39], "600 K": [0.053, 0.53, 4.8, 37], "900 K": [0.046, 0.45, 4.2, 34]}, "conductivity_over_relaxation_time_by_axis_1e18_per_ohm_m_s": {"best conducting": {"300 K": [0.11, 1.1, 9.7, 71], "600 K": [0.098, 0.97, 9.0, 66], "900 K": [0.084, 0.83, 7.8, 59]}, "second": {"300 K": [0.037, 0.36, 3.0, 33], "600 K": [0.031, 0.3, 2.8, 30], "900 K": [0.029, 0.29, 2.8, 28]}, "third": {"300 K": [0.034, 0.34, 2.8, 15], "600 K": [0.03, 0.3, 2.6, 14], "900 K": [0.024, 0.23, 2.1, 13]}}, "undoped_seebeck_coefficient_microvolt_per_K": {"600 K": -245, "900 K": -168}, "undoped_seebeck_coefficient_with_scattering_by_density_of_states_microvolt_per_K": {"600 K": -971, "900 K": -613}, "undoped_seebeck_coefficient_by_axis_microvolt_per_K": {"best conducting": {"600 K": -670, "900 K": 201}, "second": {"600 K": 401, "900 K": -430}, "third": {"600 K": -900, "900 K": -558}}, "undoped_conductivity_over_relaxation_time_1e18_per_ohm_m_s": {"600 K": 4.3e-05, "900 K": 0.0046}, "undoped_conductivity_over_relaxation_time_by_axis_1e18_per_ohm_m_s": {"best conducting": {"600 K": 5.6e-05, "900 K": 0.0061}, "second": {"600 K": 5.5e-05, "900 K": 0.006}, "third": {"600 K": 1.7e-05, "900 K": 0.0017}}, "undoped_carriers_of_each_sign_per_cm3": {"600 K": 510000000000000.0, "900 K": 6.3e+16}, "fermi_level_above_the_conduction_band_bottom_eV": {"300 K": [-0.06, 0.01, 0.13, 0.35], "600 K": [-0.18, -0.05, 0.1, 0.33], "900 K": [-0.34, -0.16, 0.04, 0.3]}, "conductivity_mass_in_electron_masses": {"300 K": [0.47, 0.47, 0.55, 0.71], "600 K": [0.53, 0.54, 0.59, 0.77], "900 K": [0.62, 0.63, 0.67, 0.84]}, "seebeck_mass_in_electron_masses": {"300 K": [0.52, 0.52, 0.6, 2.0], "600 K": [0.65, 0.67, 0.84, 1.8], "900 K": [0.94, 0.96, 1.1, 1.7]}, "highest_power_factor_over_relaxation_time_1e10_W_per_m_K2_s": {"300 K": 14, "600 K": 36, "900 K": 56}, "doping_at_that_power_factor_per_cm3": {"300 K": 9e+20, "600 K": 9e+20, "900 K": 1e+21}, "seebeck_coefficient_at_that_power_factor_microvolt_per_K": {"300 K": -63, "600 K": -104, "900 K": -132}, "with_a_coefficient_of_at_least_100_microvolt_per_K": {"highest_power_factor_over_relaxation_time_1e10_W_per_m_K2_s": {"300 K": 3.3}, "doping_at_that_power_factor_per_cm3": {"300 K": 3e+19}, "seebeck_coefficient_at_that_power_factor_microvolt_per_K": {"300 K": -133}}, "gap_of_these_bands_eV": 1.27}, "ground_state": {"method": "r²SCAN", "program": "dft", "energy_above_hull_meV_per_atom": 5, "magnetic_order": "none"}, "notes_on_the_results": {"notes": ["The bands are r²SCAN's, corrected by a fit to HSE06's own levels at 37 k-points. Near the edges the fit misses a point that is left out of it by about 8 meV, on average.", "The bands have a gap of 1.27 eV, against a gap of 0.96 eV in r²SCAN with spin–orbit coupling. HSE06 places f bands only roughly, so these results would be unreliable if the narrow f bands of La lay near a band edge, which this calculation doesn't tell.", "The sums count the calculated bands' states within 1.2 eV of the band edges, with BoltzTraP2's limit on the Fermi function's argument (fd._FD_XMAX) set to 60. For the second set, our script finds the mean squared velocity at each energy in bins of 0.005 meV, on up to eight randomly shifted k-meshes.", "BoltzTraP2 interpolated the bands from 714 k-points that symmetry leaves distinct, and misses further points near the edges by about 2 meV. The crystal's lattice planes lie up to 12.9 Å apart, so each k-point near a band edge was put on a line of 12 across the zone, at right angles to those planes. As a check, the sums were repeated with lines of half as many, and with a Fourier series that is smoother from one line to the next, each time with other random shifts. That changes the given tables of Seebeck coefficients and conductivities by 4% or less, with a coefficient's size taken as at least 86 μV/K and at most 500.", "The undoped values hang on the gap, and the coefficient above all on the assumption that electrons and holes have the same relaxation time. At 600 and 900 K they hold only for a perfect crystal, since a real one's defects can outnumber so few carriers. At 300 K so few carriers cross the gap that they aren't given.", "The highest power factor is sought among the dopings of 10¹⁷ to 10²¹ per cm³ that give the coefficient the carriers' own sign, and leave the Fermi level within 0.5 eV of the gap. At 300 K its coefficient is under 100 μV/K in size, so the carriers' own conduction of heat would leave a poor thermoelectric.", "The remaining notes are on the crystal's structure and ground state.", "The crystal lies 5 meV per atom above another structure of this formula, one from the Materials Project in space group Pna2_1.", "At its size, the gap in r²SCAN is typically 20 to 40% too narrow, by our tests, and can be under half the real one."]}, "run_times": {"this_property": ["r²SCAN+SOC single point with band energies, 13 runs (20 atoms, 48 k-points): from 30 s (bands at 7 k-points) to 4.2 min (bands at 86 k-points) on 16 vCPUs, summing to 20 min.", "Gaussian-process model of a hybrid's correction to the bands, 3 runs: 2 s each on 4 vCPUs (Intel Xeon), summing to 6 s.", "HSE06+SOC single point with band energies, 2 runs (20 atoms, 12 k-points, light settings): 3.0 min (bands at 12 k-points) and 3.3 min (bands at 18 k-points) on 32 vCPUs (AMD EPYC).", "BoltzTraP2, band interpolation and Boltzmann transport, 3 runs (20 atoms, 14 bands): from 11 s (555 irreducible k-points) to 12 s (714 irreducible k-points) on 4 vCPUs (AMD EPYC), summing to 34 s.", "Together these used 8.8 vCPU-hours."]}}